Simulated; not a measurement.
{"formula": "SrMnO2I", "space_group": "Cmcm", "property": "relaxed structure and formation energy", "method": {"name": "r²SCAN+U (U = 1.7 eV on Mn)", "program": "dft", "known_error": "On oxides and halides with a U in our tests, it missed measured formation enthalpies by 0.03 eV per atom and volumes by 1% on average. Its competing phases and elements may have used any of our builds. Put on one zero, their energies agreed within 0.13 meV per atom in nine of ten, but about one magnetic run in fifty ended in another state."}, "notes": ["A learned potential took the relaxation's first steps, and DFT finished it. No distortion of lower symmetry was looked for, except any that an order of spins or orbitals brings, so the crystal may be unstable against one.", "The values with spin–orbit coupling rest on a further run, with no atom moved and the spins started along c. All the others leave it out.", "The hull is built from a list of measured and predicted phases of these elements, in the same method. Most of those were relaxed by a learned potential and then loosely by DFT, which in a few left the potential's cell as it was.", "The energies of the metals with a U, and of O₂, F₂ and Cl₂, each have a shift that is fitted to measured formation enthalpies.", "Our list of phases has no other structure of this formula, so none was compared.", "Its gap is called direct or indirect in the zone of the magnetic cell, which is twice as large as the crystal's primitive cell and folds its bands.", "In our tests on oxides, the gap in r²SCAN with a U missed measured ones by 0.5 eV on average, and was about as often too wide as too narrow.", "With spin–orbit coupling a gap in r²SCAN+U is usually too narrow, so it needn't be nearer the real one than the gap without.", "r²SCAN+U can choose the wrong magnetic order, or give one to a crystal that really has none."], "caution": "Some of these results are doubtful; see the notes after them.", "structure": {"cell": {"a": 5.884, "b": 13.241, "c": 5.535}, "sites": [["Sr", "4c", 0, 0.1024, 0.25], ["Mn", "4c", 0, 0.4927, 0.25], ["O", "8e", 0.28, 0, 0], ["I", "4c", 0, 0.7433, 0.25]], "relaxed_in": "r²SCAN+U (U = 1.7 eV on Mn)", "before_relaxation": {"source": "a calculated one from the Alexandria database", "space_group": "Cmcm", "cell": {"a": 5.919, "b": 13.451, "c": 5.621}, "sites": [["Sr", "4c", 0, 0.1028, 0.25], ["Mn", "4c", 0, 0.4918, 0.25], ["O", "8e", 0.2778, 0, 0], ["I", "4c", 0, 0.7427, 0.25]]}}, "values": {"formation_energy_eV_per_atom": -2.314, "energy_above_hull_meV_per_atom": 0, "band_gap_eV": 2.55, "gap_is_direct": true, "least_direct_gap_eV": 2.55, "density_g_per_cm3": 4.64, "volume_Å3_per_atom": 21.56, "magnetic_order": "antiferromagnetic", "kind_of_order_is_decided_in_this_method": true, "net_moment_μB_per_formula_unit": 0.0, "formation_energy_with_spin_orbit_eV_per_atom": -2.308, "band_gap_with_spin_orbit_eV": 2.4, "dimensions_of_bonding": 3, "is_polar": false, "nearest_neighbours_Å": {"Mn–O": 1.9, "Sr–O": 2.54, "Mn–I": 3.32}, "neighbours": {"Sr": "4 O at 2.54 Å, 2 Mn at 3.28 Å and 4 I (2 at 3.44 and 2 at 3.48 Å) [SrO₄I₄ square antiprism]", "Mn": "4 O at 1.90 Å, 2 Mn at 2.77 Å, 2 Sr at 3.28 Å and 1 I at 3.32 Å", "O": "2 Mn at 1.90 Å (94° apart) and 2 Sr at 2.54 Å", "I": "1 Mn at 3.32 Å and 4 Sr (2 at 3.44 and 2 at 3.48 Å)"}, "shortest_distances_of_other_pairs_Å": {"Sr–Sr": 3.87}, "lowest_mixture_of_other_formulas": [{"formula": "SrI2", "space_group": "Pnma", "share_of_atoms": 0.3, "formation_energy_eV_per_atom": -1.956, "structure_is_from": "the Materials Project"}, {"formula": "Sr2Mn2O5", "space_group": "Pbam", "share_of_atoms": 0.3, "formation_energy_eV_per_atom": -2.611, "structure_is_from": "the Materials Project"}, {"formula": "Mn3O4", "space_group": "I4_1/amd", "share_of_atoms": 0.233, "formation_energy_eV_per_atom": -2.061}, {"formula": "SrMnO3", "space_group": "C222_1", "share_of_atoms": 0.167, "formation_energy_eV_per_atom": -2.551, "structure_is_from": "the Materials Project"}], "energy_above_that_mixture_meV_per_atom": -38}, "notes_on_the_results": {"notes": ["Through its 4 O and 4 I, Sr shares faces with 2 Mn, edges with 6 Sr, and corners with 4 Sr and 6 Mn. Through its 4 O and 1 I, Mn shares faces with 2 Sr, edges with 2 Mn, and corners with 6 Sr.", "The formation energy is relative to fcc Sr (ferromagnetic in r²SCAN, unlike the real metal; the moments lower that metal by about 8 meV per Sr atom), Mn's fitted energy, O₂'s fitted energy and solid I₂.", "The relaxed crystal is itself among the listed phases, one from Alexandria.", "Occupations of the d shells' natural orbitals, out of 1 for each spin, with U = 1.7 eV on Mn: Mn, majority 1.00, 0.99 × 2, 0.96, 0.48 and minority 0.28, 0.10 × 3, 0.08.", "The electrons with a U may settle in several states, and this is the lowest that a search found in this cell."]}, "run_times": {"relaxation_and_ground_state": ["The learned potential PET-OMat, first guess at the structure, which DFT may not use (10 atoms): 9 s on 4 vCPUs (Intel Xeon).", "r²SCAN+U single point, 18 runs (spin-polarised): from 5 s (10 atoms, 36 k-points, light settings) to 99 s (10 atoms, 200 k-points) on 4 vCPUs, summing to 6.5 min.", "r²SCAN+U search for the lowest filling of the orbitals, 2 runs (spin-polarised, light settings): 16 s (10 atoms, 3×3×3 k-mesh) and 17 s (20 atoms, 9 k-points) on 4 vCPUs (Intel Xeon 6975P-C).", "r²SCAN+U relaxation (10 atoms, 48 k-points, spin-polarised, 6 steps): 18 s on 4 vCPUs (AMD EPYC 9R45).", "r²SCAN+U relaxation (20 atoms, 24 k-points, spin-polarised, 5 steps): 4 s on one H100 GPU.", "r²SCAN+U single point with band energies, 2 runs (20 atoms, 96 k-points, spin-polarised): 31 s (bands at 55 k-points) and 1.8 min (bands at 76 k-points) on 16 vCPUs (AMD EPYC).", "r²SCAN+U single point with band energies, 5 runs (20 atoms, spin-polarised): from 41 s (18 k-points, bands at 13 k-points) to 85 s (96 k-points, bands at 25 k-points) on 4 vCPUs, summing to 5.7 min.", "r²SCAN+U+SOC single point with band energies, 2 runs (20 atoms, 18 k-points): 29 s (with a search for the band edges over many further k-points) and 31 s (bands at 13 k-points) on 16 vCPUs (AMD EPYC).", "Together these used 1.8 vCPU-hours and 4 s of an H100."]}}